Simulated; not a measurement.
{"formula": "Y3CrB7", "space_group": "Cmcm", "property": "Bader charges", "method": {"name": "r²SCAN, with Bader's analysis of the density", "program": "our DFT code", "known_error": "In our tests on over 100 crystals, our DFT code's and VASP's mean charges of an element differed by 0.01 e in the median, and by about 0.3 e at most, in perchlorates, where our DFT code's match a calculation with all the electrons."}, "notes": ["Sites are numbered by element in the order of the structure's list, and are given only where an element's atoms differ by 0.05 e or more.", "A Bader charge is not an oxidation state: in a salt it's usually smaller, and in an alloy it also counts how the atoms share the space.", "Our own script averages the atoms' charges, and gives any maximum of the density on a bond between two like atoms of a non-metal or metalloid to those atoms.", "Electrons between the atoms, as in an electride, count as an atom's unless the density has a maximum there.", "The remaining notes are on the crystal's structure and ground state.", "r²SCAN can give a metal moments that are too large, or that the real one lacks, and can choose the wrong order."], "structure": {"cell": {"a": 3.456, "b": 15.829, "c": 9.361}, "sites": [["Y", "4c", 0, 0.2424, 0.25], ["Y", "8f", 0, 0.1054, 0.5602], ["Cr", "4c", 0, 0.0535, 0.25], ["B", "4c", 0, 0.4595, 0.25], ["B", "8f", 0, 0.2732, 0.5329], ["B", "8f", 0, 0.3694, 0.6512], ["B", "8f", 0, 0.4788, 0.5966]], "relaxed_in": "r²SCAN", "starting_structure": "a calculated one from the Alexandria database"}, "values": {"mean_charges_e": {"Y": 1.65, "Cr": 0.9, "B": -0.83}, "charges_of_unlike_sites_e": {"B1": -1.14, "B2": -0.9, "B3": -0.72, "B4": -0.72}, "mean_basin_volumes_Å3": {"Y": 13.7, "Cr": 9.8, "B": 11.0}}, "ground_state": {"method": "r²SCAN", "program": "our DFT code", "energy_above_hull_meV_per_atom": 0, "magnetic_order": "antiferromagnetic"}, "run_times": {"this_property": ["Our DFT code, r²SCAN single point with Bader charges (44 atoms, 216 k-points, spin-polarised): 2.7 min on 16 vCPUs (AMD EPYC)."]}}